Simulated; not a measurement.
{"formula": "Ba2AgSb3", "space_group": "Fmmm", "property": "electric field gradients and quadrupole couplings", "method": {"name": "r²SCAN+rVV10", "program": "dft", "known_error": "In our tests on 74 crystals, 83 quadrupole couplings of various elements lay typically 10% from the measured ones, and within 25% four times in five, though small ones can be far off."}, "notes": ["The gradients are for atoms at rest. Vzz is the tensor's principal value of largest size. A coupling is the size of eQVzz/h, for the isotope's tabulated quadrupole moment Q (Stone, IAEA, INDC(NDS)-0833, 2021). A site's number counts its element's sites in the structure's order.", "Spin–orbit coupling is left out, which can move the gradients at and beside Sb. In our tests it moved some heavy elements' by next to nothing, and Bi's in Bi₂Se₃ by over half."], "caution": "Some of these results are doubtful; see the notes after them.", "structure": {"cell": {"a": 9.654, "b": 10.48, "c": 16.171}, "sites": [["Ba", "8f", 0.25, 0.25, 0.25], ["Ba", "8g", 0.2414, 0, 0], ["Ag", "8i", 0, 0, 0.325], ["Sb", "8i", 0, 0, 0.159], ["Sb", "16m", 0, 0.2203, 0.4114]], "relaxed_in": "r²SCAN+rVV10", "starting_structure": "a guess, made by putting other elements into a known structure and scaling its cell"}, "values": {"sites": {"Ba1": {"Vzz_1e21_V_per_m2": 3.08, "asymmetry": 0.95, "isotope": "137Ba", "quadrupole_coupling_size_MHz": 17.6, "highest_NQR_line_MHz": 10.0}, "Ba2": {"Vzz_1e21_V_per_m2": 5.07, "asymmetry": 0.89, "isotope": "137Ba", "quadrupole_coupling_size_MHz": 28.9, "highest_NQR_line_MHz": 16.3}, "Ag": {"Vzz_1e21_V_per_m2": 9.74, "asymmetry": 0.72}, "Sb1": {"Vzz_1e21_V_per_m2": 47.5, "asymmetry": 0.39, "Vzz_axis": "along b", "isotope": "121Sb", "quadrupole_coupling_size_MHz": 623, "highest_NQR_line_MHz": 182}, "Sb2": {"Vzz_1e21_V_per_m2": -35.5, "asymmetry": 0.68, "Vzz_axis": "along a", "isotope": "121Sb", "quadrupole_coupling_size_MHz": 466, "highest_NQR_line_MHz": 130}}}, "ground_state": {"method": "r²SCAN+rVV10", "program": "dft", "energy_above_hull_meV_per_atom": 94, "magnetic_order": "none"}, "notes_on_the_results": {"notes": ["By Löwdin's projections, Sb1's p orbital along the axis of Vzz holds 0.88 electrons, and the two across it 1.38 each on average; Sb2's p orbital along the axis of Vzz holds 1.46 electrons, and the two across it 1.08 each on average. These counts move charge from anions to cations, so they compare only between sites with like neighbours, and to about 0.03 electron. In our tests such counts followed large changes of a gradient, but not always those of about 10%.", "At Ba1, Ba2 and Ag, a coarser mesh of k-points may change the gradient by up to a quarter, or by 0.04 × 10²¹ V/m² where it is small.", "Where the asymmetry is near 1, Vzz's sign and axis say little."]}, "run_times": {"this_property": ["r²SCAN+rVV10 single point with electric field gradients, 2 runs (12 atoms): 15 s (480 k-points) and 16 s (200 k-points) on 16 vCPUs (AMD EPYC).", "r²SCAN+rVV10 single point (12 atoms, 200 k-points): 23 s on 16 vCPUs (Intel Xeon).", "Together these used 14 vCPU-minutes."]}}